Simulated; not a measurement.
{"formula": "CsCdVCl6", "space_group": "C2", "property": "effective masses", "method": {"name": "r²SCAN+U+rVV10 without spin–orbit coupling or phonons, as the bare bands' conductivity masses, averaged over each edge's carriers at 300 K", "program": "The DFT code and BoltzTraP2 26.3.1"}, "notes": ["A carrier's mass is the harmonic mean over directions.", "The distance to the next band is the least at one k-point, among the states within 0.1 eV of the edge.", "The moments are held in their order, which a real crystal may have lost at 300 K. Another order, even of nearly the same energy, can halve or double a heavy mass.", "Values are capped at 50 mₑ. A heavier mass is only rough, and the interpolation's noise can make it far too light.", "These masses can depend strongly on the U, and with the same U two codes differed by a quarter in one of our tests. Real carriers in such a crystal may hop as small polarons, which are left out.", "The remaining notes are on the crystal's structure and ground state.", "The crystal's structure is within 0.1 Å of space group P312.", "In our tests on five chlorides and bromides, the gap in r²SCAN with a U was up to 1.5 eV too narrow.", "r²SCAN+U+rVV10 can choose the wrong magnetic order, or give one to a crystal that really has none.", "With a U, an order of the d orbitals can distort a crystal far more than it really does."], "caution": "Some of these results are doubtful; see the notes after them.", "structure": {"cell": {"a": 6.522, "b": 11.346, "c": 7.663, "beta": 90.17}, "sites": [["Cs", "2a", 0, 0, 0], ["Cd", "2b", 0, 0.3334, 0.5], ["V", "2b", 0, 0.6668, 0.5], ["Cl", "4c", 0.1238, 0.5121, 0.6876], ["Cl", "4c", 0.1635, 0.8075, 0.6851], ["Cl", "4c", 0.2003, 0.176, 0.682]], "relaxed_in": "r²SCAN+U+rVV10 (U = 1 eV on V)", "starting_structure": "a calculated one from the Alexandria database"}, "values": {"electron_mass_mₑ": 21, "electron_masses_by_direction_mₑ": {"along a": 7.3, "along b": "over 50", "along c": "over 50"}, "electron_density_of_states_mass_mₑ": 11, "effective_density_of_conduction_states_at_300_K_per_cm3": 9.1e+20, "distance_to_the_next_conduction_band_of_its_spin_eV": 1.18, "hole_mass_mₑ": 16, "hole_masses_by_direction_mₑ": {"at 4° from a": 7.3, "along b": 36, "at 4° from the normal to the ab plane": 45}, "hole_density_of_states_mass_mₑ": 8.8, "effective_density_of_valence_states_at_300_K_per_cm3": 6.6e+20, "distance_to_the_next_valence_band_of_its_spin_eV": 0.0}, "ground_state": {"method": "r²SCAN+U+rVV10", "program": "dft", "energy_above_hull_meV_per_atom": 46, "magnetic_order": "antiferromagnetic"}, "notes_on_the_results": {"notes": ["Electrons: 7.32 mₑ along a, 270 along b and 440 along c, with a harmonic mean of 21.0. Their density-of-states mass, with all bands and valleys, is 11.0 mₑ. At the edge's own wavevector, the next band of its spin lies 1.20 eV higher. Among the states within 0.1 eV of the edge, that vertical distance falls to about 1.18 eV.", "The gap of these bands, 1.62 eV, is well under HSE06's, 3.06, but HSE06 can overstate the gaps of such compounds, so either may be the nearer.", "The magnetic cell is twice as large as the crystal's primitive cell. That folds the bands, so the next band can be the same one, brought from another wavevector.", "The remaining notes are on the crystal's structure and ground state.", "The crystal's relaxation began in space group P312 with 9 atoms in the primitive cell, and didn't keep that symmetry."], "on_the_method": {"known_error": "We have no test on magnets or on bands as narrow as its electrons' and holes', whose masses depend strongly on the functional and the U, and whose real carriers often hop as small polarons."}}, "run_times": {"this_property": ["r²SCAN+U+rVV10 single point with band energies, 4 runs (18 atoms, 72 k-points, spin-polarised): from 70 s (bands at 33 k-points) to 3.2 min (bands at 320 k-points) on 16 vCPUs, summing to 7.0 min.", "BoltzTraP2, band interpolation and Boltzmann transport (18 atoms, 6 bands, 130 irreducible k-points): 3 s on 4 vCPUs (Intel Xeon).", "Together these used 1.9 vCPU-hours."]}}